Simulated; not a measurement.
{"formula": "La4IrSn8", "space_group": "Pmm2", "property": "orbital make-up of the electronic states", "method": {"name": "r²SCAN, with Löwdin's projections of the states", "program": "our DFT code", "known_error": "In our tests on 61 crystals, our DFT code and VASP agreed within 0.05 eV on a centre and 1 point on a share nine times in ten, but another choice of orbitals often changes a share by 10 to 60% of itself, and typically moves a centre by 0.1 eV, or by 0.3 for an early metal's d and 0.7 for a metal's p."}, "notes": ["Our DFT code projects the states on free atoms' orbitals, made orthogonal by Löwdin's method, and our own script averages over energy, so counts and shares are approximate.", "A shell's centre is the mean energy of the middle 80% of its filled states, over all its element's atoms, and its marks are the means around their 10% and 90% points. Its count includes its share of the bonds, so a formally empty shell has one too.", "Energies are from the Fermi level, and states are counted down to −12 eV, or −17 for La 5d, Sn 5s and Sn 5p. A shell may have gaps between its marks, so its centre is a mean and needn't be a level. Weight in a distant band can pull a mark far out, and the centre too.", "Densities of states are of both spins, and are converged to about 5%, except beside narrow peaks and in dips. Those at the Fermi level are averaged over about 0.1 eV, so beside a steep edge they take in its tail.", "The rest of the states lies in shells that aren't named, such as most elements' outer s, or in no orbital, as between the atoms. Most metals' empty p shells aren't projected on, so their neighbours' counts and shares take in part of that weight.", "The d shell of La is wide enough to take in part of the neighbours' states, so its weight in the filled states and at the Fermi level can be too high.", "The f shell of La is empty in the free atom, so its count is mixed in from other states, and its weight in the filled states and at the Fermi level depends much on the projection.", "These states are calculated without spin–orbit coupling, which would split Ir 5d and Sn 5p."], "structure": {"cell": {"a": 4.511, "b": 4.596, "c": 17.924}, "sites": [["La", "1a", 0, 0, 0], ["La", "1b", 0, 0.5, 0.4958], ["La", "1c", 0.5, 0, 0.2057], ["La", "1d", 0.5, 0.5, 0.7112], ["Ir", "1a", 0, 0, 0.7899], ["Sn", "1a", 0, 0, 0.353], ["Sn", "1a", 0, 0, 0.6454], ["Sn", "1b", 0, 0.5, 0.1568], ["Sn", "1b", 0, 0.5, 0.8651], ["Sn", "1c", 0.5, 0, 0.5427], ["Sn", "1c", 0.5, 0, 0.8655], ["Sn", "1d", 0.5, 0.5, 0.0496], ["Sn", "1d", 0.5, 0.5, 0.3486]], "relaxed_in": "r²SCAN", "starting_structure": "a calculated one from the Alexandria database"}, "values": {"filled_shells": {"La 5d": {"electrons_per_atom": 2.2, "centre_eV": -1.9, "lower_mark_eV": -6.7, "upper_mark_eV": -0.3}, "La 4f": {"electrons_per_atom": 0.1, "centre_eV": -1.26, "lower_mark_eV": -4.6, "upper_mark_eV": -0.2}, "Ir 5d": {"electrons_per_atom": 8.2, "centre_eV": -2.58, "lower_mark_eV": -4.5, "upper_mark_eV": -0.8}, "Sn 5s": {"electrons_per_atom": 1.4, "centre_eV": -7.03, "lower_mark_eV": -8.9, "upper_mark_eV": -3.4}, "Sn 5p": {"electrons_per_atom": 2.6, "centre_eV": -2.15, "lower_mark_eV": -6.1, "upper_mark_eV": -0.5}}, "states_at_the_fermi_level_per_eV_per_atom": 0.51, "mean_states_per_eV_per_atom_in_ranges_from_the_fermi_level": {"−1.5 to 0 eV": 0.81, "−0.3 to 0 eV": 0.64, "0 to 0.3 eV": 0.41, "0 to 1.5 eV": 0.42}, "shares_at_the_fermi_level_percent": {"Sn 5p": 45, "La 5d": 34, "Ir 5d": 9, "La 4f": 5, "Sn 5s": 3, "the rest": 3}, "states_at_the_fermi_level_per_eV_per_atom_of_its_element": {"La 5d": 0.57, "La 4f": 0.079, "Ir 5d": 0.62, "Sn 5s": 0.029, "Sn 5p": 0.37}}, "ground_state": {"method": "r²SCAN", "program": "our DFT code", "energy_above_hull_meV_per_atom": 43, "magnetic_order": "none"}, "notes_on_the_results": {"notes": ["Within 1.5 eV of the Fermi level the density of states, per eV and atom and averaged over about 0.1 eV, is highest (1.01) at −0.60 eV. Within 1.5 eV of the Fermi level it is lowest (0.27) at +0.90 eV."]}, "run_times": {"this_property": ["Our DFT code, r²SCAN single point with density of states (13 atoms, 192 k-points, 840-point k-mesh for the density of states): 1.8 min on 16 vCPUs (AMD EPYC)."]}}